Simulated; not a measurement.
{"formula": "SrCaLaBiO6", "space_group": "Pc", "property": "lattice thermal conductivity", "of": {"temperature_K": 600}, "method": {"name": "the phonons' Boltzmann equation with three-phonon, four-phonon and isotope scattering, and wave-like tunnelling between branches, on forces from r²SCAN", "program": "The DFT code, phono3py 4.13 and FourPhonon 1.3, with our own scripts for the force constants", "known_error": "In our tests near 300 K, some in PBEsol, crystals that were too anharmonic for this method or had imaginary modes came out at 0.3 to 4 times the measured value."}, "notes": ["The crystal is taken as perfectly ordered, and any mixing of its elements on one kind of site, as in a solid solution, would usually lower the conductivity, and greatly if their masses differ widely.", "Wavevectors q are in the reciprocal axes of the conventional cell.", "The vibrations are calculated without spin–orbit coupling, which can shift them with such heavy atoms.", "The remaining notes are on the crystal's structure and ground state.", "The gap in r²SCAN is typically 20 to 30% too narrow, by our tests."], "caution": "Some of these results are doubtful; see the notes after them.", "structure": {"cell": {"a": 5.848, "b": 6.068, "c": 10.244, "beta": 124.91}, "sites": [["Sr", "2a", 0, 0.2026, 0], ["Ca", "2a", 0.2636, 0.2455, 0.7499], ["La", "2a", 0.5267, 0.3075, 0.497], ["Bi", "2a", 0.7635, 0.2472, 0.2504], ["O", "2a", 0.1213, 0.2057, 0.4868], ["O", "2a", 0.4259, 0.301, 0.013], ["O", "2a", 0.5271, 0.0657, 0.3085], ["O", "2a", 0.632, 0.474, 0.8147], ["O", "2a", 0.8737, 0.0463, 0.6877], ["O", "2a", 0.9993, 0.4439, 0.201]], "relaxed_in": "r²SCAN", "starting_structure": "a calculated one from the Materials Project"}, "values": {"conductivity_W_per_m_K": null}, "ground_state": {"method": "r²SCAN", "program": "dft", "energy_above_hull_meV_per_atom": 0, "magnetic_order": "none"}, "notes_on_the_results": {"notes": ["The conductivity isn't settled, since at 600 K the calculated widths of its phonons are on average 8.2% of their frequencies, and we trust this perturbation theory only up to 8%. The fitted force constants give no imaginary phonon.", "The solution itself came to 1.42 W/(m K), as a mean over directions. That and the figures below may be far off, and count as no values. In our tests, crystals that were too anharmonic mostly came out at 0.4 to 0.9 times their measured conductivities, but CuI at 4 times. The force constants were fitted to the forces in 142 randomly displaced supercells, with Born charges found by perturbation theory with r²SCAN.", "By direction, the solution came to 1.43 W/(m K) along a, 1.43 along b and 1.41 along c.", "The heat capacity is 2.64 MJ/(m³ K). In displacements as large as classical thermal motion's, the cubic forces are 22% of the harmonic ones. The strongest bonds set that figure, which says little of a loosely held atom. Over all the modes, most of which carry little heat, the phonons' widths are on average 8.2% of their frequencies. Four-phonon collisions make 21% of the scattering of those that carry the heat.", "Half of the heat is carried by phonons below 43 cm⁻¹, and nine tenths below 116, in a spectrum that reaches 617. Half is carried by free paths of over 20 nm, in modes that hold 0.30% of the heat capacity. Half is carried by phonons that are faster than 2.8 km/s, and half by those that live longer than 5.4 ps. These medians follow whichever modes still carry the heat, so more scattering can raise them.", "By frequency, 63% of the heat is carried below 50 cm⁻¹, and from there, in steps of 25 cm⁻¹, the shares are 22, 3, 2, 2, 1, 0, 1 and 1%, with 5% above 250. By branch, counted from the lowest at each wavevector, the first 6 carry 27, 28, 30, 1, 1 and 0%, and the other 54 together 13%.", "These are the 8 modes with the largest shares of the heat on this mesh of 315 wavevectors, each with its number of equivalent wavevectors, its frequency, speed and lifetime, and their joint share: branch 3 at q = (0, 1/7, 0), ×2, 43 cm⁻¹, 5.2 km/s, 11 ps, 5.9%; branch 3 at q = (1/9, 0, −1/45), ×2, 38 cm⁻¹, 5.2 km/s, 11 ps, 4.8%; branch 3 at q = (1/9, 0, −2/9), ×2, 41 cm⁻¹, 5.1 km/s, 9.3 ps, 4.2%; branch 3 at q = (0, 1/7, 1/5), ×4, 60 cm⁻¹, 4.9 km/s, 4.0 ps, 3.0%; branch 3 at q = (1/9, 1/7, −2/9), ×4, 58 cm⁻¹, 4.7 km/s, 4.3 ps, 3.0%; branch 3 at q = (0, 0, 1/5), ×2, 41 cm⁻¹, 4.8 km/s, 7.3 ps, 3.0%; branch 2 at q = (1/9, 1/7, −1/45), ×4, 31 cm⁻¹, 2.8 km/s, 11 ps, 2.6%; branch 3 at q = (1/9, 1/7, −1/45), ×4, 59 cm⁻¹, 4.9 km/s, 3.5 ps, 2.6%. The modes nearest Γ also stand for the longer waves that the mesh misses, so their shares, and those of the lowest frequencies, depend on the mesh. The four-phonon rates are sampled at random, so the lifetime and share of a mode that is scattered mostly that way can be far off.", "It would be 20% higher without four-phonon scattering, the same with one isotope of each element, and the same by relaxation times, which treat every collision as resisting the flow. Tunnelling between modes gives 37% of it, or 0.52 W/(m K), which is left out of the shares of the heat above. Our own correction for the longest sound waves, which phono3py's mesh samples poorly, gives 14% of the conductivity. In grains of 100 nm, whose walls scatter every phonon, it is 1.23 W/(m K), or 87% as much. That includes 0.52 W/(m K) of tunnelling, which was calculated again with the walls' scattering added to the modes' widths. Of the heat in those grains, tunnelling aside, half is carried below 46 cm⁻¹ and nine tenths below 139, and the lowest three branches carry 81%. Tunnelling isn't calculated again for the mean values without four-phonon scattering and with one isotope of each element, but is held at 0.52 W/(m K).", "By the fitted force constants, the lowest optical mode at Γ is 70 cm⁻¹, with 40% of its kinetic energy on Bi, 25% on La, 19% on O and 16% on Sr; and the lowest mode of the waves that double the cell, at q = (0, 0, 1/2), is 53 cm⁻¹, moving the atoms mostly along a, with 37% of its kinetic energy on Bi, 25% on La, 18% on O and 15% on Sr. A mode can be low because its atoms are heavy, so these shares needn't show which atom is held most loosely.", "At 600 K its phonons are strongly damped. Heat then also shifts their frequencies, which is left out, and can change the value by a third or more.", "A separate calculation of its harmonic spectrum, by frozen waves, found no imaginary mode at its own wavevectors."]}, "run_times": {"this_property": ["Drawing of randomly displaced supercells: 4 s on 4 vCPUs (AMD EPYC).", "r²SCAN single point, 108 runs: from 8 s (60 atoms, 6 k-points) to 40 s (100 atoms, 6 k-points) on 16 vCPUs, summing to 29 min.", "r²SCAN single point, 38 runs: from 18 s to 31 s (both of those: 60 atoms, 4 k-points) on 4 vCPUs (AMD EPYC), summing to 15 min.", "r²SCAN DFPT permittivity and Born charges with their ground state (20 atoms, 36 k-points, further k-points of its own for the field's response): 17 s on 16 vCPUs (Intel Xeon).", "phono3py and FourPhonon, phonon Boltzmann transport with three-phonon scattering and randomly sampled four-phonon processes, after a fit of force constants to given forces (20 atoms, 315 three-phonon q-points): 13 min on 16 vCPUs (AMD EPYC).", "Together these used 12 vCPU-hours."]}}